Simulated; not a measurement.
{"formula": "HfAs8O18", "space_group": "C2/c", "property": "point defect", "of": {"defect": "S on O's site", "site": ["O", "8f", 0.1955, 0.4354, 0.5558]}, "method": {"name": "HSE06 supercell at one k-point, with the atoms held where r²SCAN left them after a search in PBEsol, and corrected for its size", "program": "VASP 6.6.1, with our DFT code for the band gap and the permittivities, and pydefect 0.10.1 for the correction", "known_error": "This sort of defect wasn't checked systematically, but donors' levels deeper than 0.1 eV were 0.3 eV from measured ones on average, and anion vacancies' 0.5 eV; it binds localised holes less deeply than our study in r²SCAN, by up to 2 eV in the widest gaps."}, "notes": ["The remaining notes are on the crystal's structure and ground state.", "The gap in r²SCAN is typically 20 to 30% too narrow, by our tests."], "caution": "Some of these results are doubtful; see the notes after them.", "structure": {"cell": {"a": 17.928, "b": 4.88, "c": 17.132, "beta": 98.29}, "sites": [["Hf", "4e", 0, 0.2089, 0.25], ["As", "8f", 0.0029, 0.284, 0.6007], ["As", "8f", 0.125, 0.3014, 0.4823], ["As", "8f", 0.1425, 0.2919, 0.7741], ["As", "8f", 0.1953, 0.3327, 0.1364], ["O", "8f", 0.0355, 0.0245, 0.8559], ["O", "8f", 0.0458, 0.4593, 0.1542], ["O", "8f", 0.0672, 0.1385, 0.5476], ["O", "8f", 0.0687, 0.3878, 0.9718], ["O", "8f", 0.0898, 0.4639, 0.3072], ["O", "8f", 0.0984, 0.0259, 0.7276], ["O", "8f", 0.1955, 0.4354, 0.5558], ["O", "8f", 0.2021, 0.1931, 0.8572], ["O", "8f", 0.206, 0.4108, 0.7153]], "relaxed_in": "r²SCAN", "starting_structure": "a guess, made by putting other elements into another crystal's structure, and relaxing or resizing it with learned potentials"}, "values": {"host_band_gap_eV": 5.14, "stable_charges": null, "transition_levels": [{"charges": "+4/+3", "above_valence_band_eV": 0.75, "below_conduction_band_eV": 4.4}, {"charges": "+3/+2", "above_valence_band_eV": 0.9, "below_conduction_band_eV": 4.25}, {"charges": "+2/0", "above_valence_band_eV": 1.14, "below_conduction_band_eV": 4.01}, {"charges": "0/-2", "above_valence_band_eV": null, "below_conduction_band_eV": null}]}, "ground_state": {"method": "r²SCAN", "program": "our DFT code", "energy_above_hull_meV_per_atom": 0, "magnetic_order": "none"}, "notes_on_the_results": {"notes": ["Charges from +4 to −2 were calculated, in a supercell of 108 atoms whose images lie 9.3 Å apart. There, at one mean-value k-point, away from Γ, VASP relaxed 27 defect structures with PBEsol, and then, with r²SCAN, the best at each charge that the defect held. A relaxation stops, often at its first step in the second functional, once it is predicted to gain under 4 meV more in the first or 8 meV in the second, and that gain is counted. One that runs out of steps may have up to 50 meV left. The size correction (after Kumagai and Oba) uses a static permittivity of 8.6 to 10.4 by axis. Of three sites it is on the one that is lowest at a charge of 0, by 0.09 and 0.24 eV in PBEsol. Its other charges were started only there, and on another site its levels may differ. Of the nine sites that O has, only three were calculated.", "VASP then ran HSE06 on eight of the defect's structures and on the perfect cell, with the atoms held. Those are the states that were stable in r²SCAN or might become so, and the hybrid hasn't tested any other charge. The valence-band top is the perfect cell's highest level, moved by r²SCAN's step from its k-point to the true top, and the gap of 5.1 eV is HSE06's by our DFT code. These values leave out spin–orbit coupling, which hardly changes the ground state's gap.", "The study in r²SCAN has these doubts. At a charge of −2, but for the move of the conduction-band bottom to HSE06's, electrons are bound hardly more deeply than in the perfect crystal, if at all, and may lie on the host. So that charge isn't counted. By this method a hole also traps itself in the perfect crystal, by 0.70 eV, so no more than the rest of its depth binds it to the defect. Whether a charge more negative than 0 is stable isn't known, since that turns on an energy that this method can't give. The hybrid ran only on its structures, so a level beside a charge of −2 isn't settled here either.", "As the Fermi level rises through the gap, the defect's charge seems to go from +4 to +3, then +2, then 0, then −2. (+4/+3) lies 0.75 eV above the valence-band top and 4.40 eV below the conduction-band bottom. (+3/+2) lies 0.90 eV above the valence-band top and 4.25 eV below the conduction-band bottom. (+2/0) lies 1.14 eV above the valence-band top and 4.01 eV below the conduction-band bottom. It takes more than one electron at once (negative U), and there the charge +1 lies 0.36 eV higher. (0/−2) isn't settled, and came out 3.53 eV above the valence-band top and 1.61 eV below the conduction-band bottom. It takes more than one electron at once (negative U), and there the charge −1 lies 0.90 eV higher.", "Counting from the valence-band top, the study from r²SCAN's energies, in the same gap, has (+4/+3) at 0.73 eV; (+3/+2) at 0.92 eV; (+2/+1) at 0.99 eV; (+1/0) at 1.10 eV; (0/−2) at 3.40 eV. That study's energy at a charge of +1 isn't plain r²SCAN's, whose self-interaction tends to spread a carrier. The trapped hole's energy is taken from its orbital, as calculated in the same structure without that carrier. Not all of that study's levels are settled.", "At a charge of 0, it has 2 As at 2.21 to 2.25 Å and 1 O at 2.69 Å, where O had 2 As at 1.78 Å and 1 O at 2.53 Å, and lies 0.5 Å off the site. At a charge of −2, it has 2 As at 2.21 to 2.28 Å, where O had 2 As at 1.78 Å, and lies 0.5 Å off the site, and one O atom has moved 0.9 Å towards the defect's site. At a charge of +2, it has 1 O at 1.69 Å, where O had 2 As at 1.78 Å (of which 2 As are now 2.33 to 3.45 Å away), and lies 1.1 Å off the site, and 2 As atoms have moved 0.7 Å off their sites. At a charge of +3, with one unpaired electron and 70% of the atoms' spin on one S, it has 1 O at 1.63 Å, where O had 2 As at 1.78 Å (of which 2 As are now 3.19 to 4.26 Å away), and lies 2.2 Å off the site, and one As atom has moved 1.1 Å away from the defect's site. At a charge of +4, it has 1 O at 1.58 Å, where O had 2 As at 1.78 Å (of which 2 As are now 3.56 to 3.86 Å away), and lies 1.8 Å off the site, and one As atom has moved 1.1 Å away from the defect's site.", "At a charge of +3, HSE06 leaves a force of 0.7 eV/Å, net of any in the perfect cell, on an atom, so that state might gain up to some tenths of an eV by relaxing. With self-interaction taken out, the study in r²SCAN traps a hole 1.10 eV from the valence-band top, at a charge of +1. Methods can differ by half an eV or more on such a carrier, even on one structure.", "At a charge of +3 it has moved so far that it is really an interstitial beside a vacancy. An electron that might trap itself beside it wasn't sought. Only the nearest neighbours are listed, so longer bonds may be left out.", "The charge +3 is stable by only 0.08 eV, which is within this method's error, so it may not be stable at all. In the study in r²SCAN, the last hole at a charge of +4 is bound hardly more deeply, if at all, than one that traps itself in the perfect crystal, which gains 0.70 eV with its self-interaction avoided. So it may belong or pass to the host, and that charge may not be stable. HSE06 often makes so wide a gap too narrow, by a few tenths of an eV or, in the widest, by over 2 eV, so levels may lie further from one edge or both than is given, and one just inside the true gap may be missed."]}, "run_times": {"this_property": ["Our DFT code, HSE06 single point with band energies (54 atoms, 15 k-points, bands at 5 k-points): 4.8 min on 32 vCPUs (AMD EPYC).", "Our DFT code, r²SCAN single point with band energies (54 atoms, 36 k-points, bands at 4 k-points): 12 s on 16 vCPUs (AMD EPYC).", "Our DFT code, r²SCAN DFPT Γ-point phonons, permittivity and Born charges with their ground state (54 atoms, 15 k-points, further k-points of its own for the field's response): 7.5 min on 16 vCPUs (Intel Xeon).", "pydefect, finite-size charge corrections, 49 runs: 2 to 12 s each on 4 vCPUs, summing to 3.4 min.", "Its runs, timed or not, include those on the perfect crystal, and the semilocal search for the defect's structures."]}}